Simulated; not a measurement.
{"formula": "LaPd2", "space_group": "P6/mmm", "property": "Bader charges", "method": {"name": "r²SCAN, with Bader's analysis of the density", "program": "our DFT code", "known_error": "In our tests on over 100 crystals, our DFT code's and VASP's mean charges of an element differed by 0.01 e in the median, and by about 0.3 e at most, in perchlorates, where our DFT code's match a calculation with all the electrons."}, "notes": ["A Bader charge is not an oxidation state: in a salt it's usually smaller, and in an alloy it also counts how the atoms share the space.", "Our own script averages the atoms' charges, and gives any maximum of the density on a bond between two like atoms of a non-metal or metalloid to those atoms.", "Electrons between the atoms, as in an electride, count as an atom's unless the density has a maximum there."], "caution": "The crystal's structure or ground state is in some doubt; see the notes after the results.", "structure": {"cell": {"a": 4.519, "c": 3.828}, "sites": [["La", "1a", 0, 0, 0], ["Pd", "2d", "1/3", "2/3", 0.5]], "relaxed_in": "r²SCAN", "starting_structure": "a guess, made by putting other elements into a known structure and scaling its cell"}, "values": {"mean_charges_e": {"La": 1.63, "Pd": -0.81}, "mean_basin_volumes_Å3": {"La": 21.6, "Pd": 23.0}}, "ground_state": {"method": "r²SCAN", "program": "our DFT code", "energy_above_hull_meV_per_atom": 85, "magnetic_order": "none"}, "notes_on_the_results": {"notes": ["The remaining notes are on the crystal's structure and ground state.", "The crystal's relaxation moved far from the starting structure.", "Another structure of this formula, one from Alexandria in space group Cmcm, lies 63 meV per atom below the crystal."]}, "run_times": {"this_property": ["Our DFT code, r²SCAN single point with Bader charges (3 atoms, 3,825 k-points): 19 s on 4 vCPUs (Intel Xeon)."]}}